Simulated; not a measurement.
{"formula": "CoNi14Cu", "space_group": "Amm2", "property": "electric field gradients and quadrupole couplings", "method": {"name": "r²SCAN", "program": "our DFT code", "known_error": "In our tests on 74 crystals, none a known magnet or with a U, 83 quadrupole couplings lay typically 10% from the measured ones, but small ones can be far off, and in four salts with nearly degenerate d orbitals Fe's Mössbauer splittings were mostly 1.6 to 3 times too large."}, "notes": ["The gradients are for atoms at rest. Vzz is the tensor's principal value of largest size. A coupling is the size of eQVzz/h, for the isotope's tabulated quadrupole moment Q (Stone, IAEA, INDC(NDS)-0833, 2021). A site's number counts its element's sites in the structure's order.", "The gradients are those of the magnetic state, whose order, uneven filling of the orbitals or slight distortion can give a site a gradient or an asymmetry that the structure's symmetry forbids. Where it makes a site's atoms differ, the largest is given. An NQR line leaves out the hyperfine field of that order, which would split it.", "The remaining notes are on the crystal's structure and ground state.", "r²SCAN puts the magnetic metals Cr, Fe and Co too low in energy beside many of their compounds, so one that has been made can seem unstable, most of all where that element is among its competing phases.", "r²SCAN can give a metal moments that are too large, or that the real one lacks, and can choose the wrong order."], "caution": "Some of these results are doubtful; see the notes after them.", "structure": {"cell": {"a": 8.073, "b": 4.941, "c": 8.514}, "sites": [["Co", "2a", 0, 0, 0], ["Ni", "2b", 0.5, 0, 0.1639], ["Ni", "2b", 0.5, 0, 0.6634], ["Ni", "4c", 0.2488, 0, 0.8324], ["Ni", "4c", 0.251, 0, 0.3311], ["Ni", "4d", 0, 0.2489, 0.7491], ["Ni", "4e", 0.5, 0.2495, 0.9134], ["Ni", "8f", 0.2501, 0.2495, 0.0817], ["Cu", "2a", 0, 0, 0.4987]], "relaxed_in": "r²SCAN", "starting_structure": "a calculated one from the Alexandria database"}, "values": {"sites": {"Co": {"Vzz_1e21_V_per_m2": -1.61, "asymmetry": 0.36, "isotope": "59Co", "quadrupole_coupling_size_MHz": 16.3, "highest_NQR_line_MHz": 3.45}, "Ni1": {"Vzz_1e21_V_per_m2": 1.0, "asymmetry": 0.12, "isotope": "61Ni", "quadrupole_coupling_size_MHz": 3.92, "highest_NQR_line_MHz": 1.97}, "Ni2": {"Vzz_1e21_V_per_m2": 0.85, "asymmetry": 0.95, "isotope": "61Ni", "quadrupole_coupling_size_MHz": 3.33, "highest_NQR_line_MHz": 1.9}, "Ni3": {"Vzz_1e21_V_per_m2": 0.78, "asymmetry": 0.1, "isotope": "61Ni", "quadrupole_coupling_size_MHz": 3.05, "highest_NQR_line_MHz": 1.53}, "Ni4": {"Vzz_1e21_V_per_m2": -1.39, "asymmetry": 0.02, "isotope": "61Ni", "quadrupole_coupling_size_MHz": 5.46, "highest_NQR_line_MHz": 2.73}, "Ni5": {"Vzz_1e21_V_per_m2": -1.94, "asymmetry": 0.82, "isotope": "61Ni", "quadrupole_coupling_size_MHz": 7.59, "highest_NQR_line_MHz": 4.2}, "Ni6": {"Vzz_1e21_V_per_m2": -0.56, "asymmetry": 0.93, "isotope": "61Ni", "quadrupole_coupling_size_MHz": 2.19, "highest_NQR_line_MHz": 1.24}, "Ni7": {"Vzz_1e21_V_per_m2": -1.04, "asymmetry": 0.83, "isotope": "61Ni", "quadrupole_coupling_size_MHz": 4.09, "highest_NQR_line_MHz": 2.27}, "Cu": {"Vzz_1e21_V_per_m2": 1.23, "asymmetry": 0.59, "Vzz_axis": "along b (towards a neighbouring Co)", "isotope": "63Cu", "quadrupole_coupling_size_MHz": 6.55, "highest_NQR_line_MHz": 3.46}}}, "ground_state": {"method": "r²SCAN", "program": "our DFT code", "energy_above_hull_meV_per_atom": 37, "magnetic_order": "ferromagnetic"}, "notes_on_the_results": {"notes": ["By Löwdin's projections, Cu's d orbitals hold 9.74 electrons, and dxy + dx²−y² − (dxz + dyz)/2 − dz² is +0.02, with z along the axis of Vzz. These counts move charge from anions to cations, so they compare only between sites with like neighbours, and to about 0.03 electron. A positive imbalance makes Vzz more positive, but uneven p orbitals, which aren't counted, often outweigh it.", "The gradient at Ni1, Ni2, Ni3, Ni4, Ni5, Ni6 and Ni7 is less sure than the known error says. In our repeats of gradients over 0.3 × 10²¹ V/m² that passed our other checks, our DFT code's and VASP's sizes differed by over a quarter at 17 of 48 sites of Ni and 12 of 44 of Ir, against 4% of all others.", "At Co, Ni1, Ni2, Ni3, Ni4, Ni5, Ni6 and Ni7, a coarser mesh of k-points may change the gradient by up to a quarter, or by 0.04 × 10²¹ V/m² where it is small.", "Where the asymmetry is near 1, Vzz's sign and axis say little."]}, "run_times": {"this_property": ["Our DFT code, r²SCAN single point with electric field gradients, 2 runs (16 atoms, spin-polarised): 4.6 min (480 k-points) and 10 min (1,080 k-points) on 16 vCPUs (Intel Xeon).", "Our DFT code, r²SCAN single point (16 atoms, 1,372 k-points, spin-polarised): 9.3 min on 16 vCPUs (Intel Xeon).", "Together these used 6.4 vCPU-hours."]}}